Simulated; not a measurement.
{"formula": "InP3O9", "space_group": "Cc", "property": "effective masses", "method": {"name": "r²SCAN without spin–orbit coupling or phonons, as the bare bands' conductivity masses, averaged over each edge's carriers at 300 K", "program": "The DFT code and BoltzTraP2 26.3.1", "known_error": "We have no test on bands as narrow as its holes', whose masses depend strongly on the functional, and whose real carriers often hop as small polarons, while in our tests the electrons' masses of 12 semiconductors were 8% off HSE06's."}, "notes": ["A carrier's mass is the harmonic mean over directions.", "The distance to the next band is the least at one k-point, among the states within 0.1 eV of the edge.", "The remaining notes are on the crystal's structure and ground state.", "The gap in r²SCAN is typically 20 to 30% too narrow, by our tests."], "values": {"electron_mass_mₑ": 0.61, "electron_masses_by_direction_mₑ": {"at 17° from a": 0.57, "at 17° from the normal to the ab plane": 0.62, "along b": 0.63}, "electron_density_of_states_mass_mₑ": 0.59, "effective_density_of_conduction_states_at_300_K_per_cm3": 1.2e+19, "conduction_bottom_at": "Γ", "distance_to_the_next_conduction_band_eV": 1.33, "hole_mass_mₑ": 9.5, "hole_masses_by_direction_mₑ": {"at 2° from a": 4.9, "at 2° from the normal to the ab plane": 17, "along b": 18}, "hole_density_of_states_mass_mₑ": 9.3, "effective_density_of_valence_states_at_300_K_per_cm3": 7.1e+20, "valence_top_at": "Γ", "distance_to_the_next_valence_band_eV": 0.0}, "structure": {"cell": {"a": 13.616, "b": 6.611, "c": 9.703, "beta": 127.56}, "sites": [["In", "4a", 0, 0.2352, 0], ["P", "4a", 0.1447, 0.1045, 0.8289], ["P", "4a", 0.2438, 0.4291, 0.7293], ["P", "4a", 0.355, 0.0835, 0.671], ["O", "4a", 0.0367, 0.1198, 0.831], ["O", "4a", 0.1359, 0.0478, 0.2086], ["O", "4a", 0.1605, 0.4167, 0.0973], ["O", "4a", 0.1685, 0.3211, 0.785], ["O", "4a", 0.2599, 0.2599, 0.6267], ["O", "4a", 0.27, 0.073, 0.0189], ["O", "4a", 0.3661, 0.4944, 0.8902], ["O", "4a", 0.397, 0.0142, 0.3372], ["O", "4a", 0.4523, 0.1621, 0.6598]], "relaxed_in": "r²SCAN", "starting_structure": "a calculated one from the Materials Project"}, "ground_state": {"method": "r²SCAN", "program": "dft", "energy_above_hull_meV_per_atom": 0, "magnetic_order": "none"}, "run_times": {"this_property": ["r²SCAN single point with band energies, 5 runs (26 atoms, 36 k-points): from 17 s (bands at 55 k-points) to 70 s (bands at 320 k-points) on 16 vCPUs (AMD EPYC), summing to 3.0 min.", "BoltzTraP2, band interpolation and Boltzmann transport (26 atoms, 8 bands, 472 irreducible k-points): 8 s on 4 vCPUs (AMD EPYC).", "Together these used 48 vCPU-minutes."]}}